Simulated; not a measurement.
{"formula": "Tl2SnCl2F2", "space_group": "I4/mmm", "property": "Bader charges", "method": {"name": "r²SCAN+rVV10, with Bader's analysis of the density", "program": "our DFT code", "known_error": "In our tests on over 100 crystals, our DFT code's and VASP's mean charges of an element differed by 0.01 e in the median, and by about 0.3 e at most, in perchlorates, where our DFT code's match a calculation with all the electrons."}, "notes": ["A Bader charge is not an oxidation state: in a salt it's usually smaller, and in an alloy it also counts how the atoms share the space.", "Our own script averages the atoms' charges, and gives any maximum of the density on a bond between two like atoms of a non-metal or metalloid to those atoms.", "The values leave out spin–orbit coupling.", "The remaining notes are on the crystal's structure and ground state.", "Without spin–orbit coupling, the gap in r²SCAN+rVV10 of a halide of Tl or Pb is typically about 10% too narrow.", "With spin–orbit coupling a gap in r²SCAN+rVV10 is usually too narrow, so it needn't be nearer the real one than the gap without."], "values": {"mean_charges_e": {"Tl": 0.77, "Sn": 1.57, "Cl": -0.72, "F": -0.84}, "mean_basin_volumes_Å3": {"Tl": 30.1, "Sn": 18.8, "Cl": 31.5, "F": 15.4}}, "structure": {"cell": {"a": 4.603, "c": 16.309}, "sites": [["Tl", "4e", 0, 0, 0.3632], ["Sn", "2a", 0, 0, 0], ["Cl", "4e", 0, 0, 0.1775], ["F", "4c", 0, 0.5, 0]], "relaxed_in": "r²SCAN+rVV10", "starting_structure": "a calculated one from the Alexandria database"}, "ground_state": {"method": "r²SCAN+rVV10", "program": "our DFT code", "energy_above_hull_meV_per_atom": 92, "magnetic_order": "none"}, "run_times": {"this_property": ["Our DFT code, r²SCAN+rVV10 single point with Bader charges (7 atoms, 243 k-points): 14 s on 4 vCPUs (Intel Xeon)."]}}